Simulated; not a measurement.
{"formula": "FeAu2CrS4", "space_group": "P-3m1", "property": "a calculation that gave no result", "of": {"calculation": "magnetocrystalline anisotropy", "settings": {"functional": "r2SCAN", "self-consistent": false}}, "method": {"name": "magnetocrystalline anisotropy, for the crystal as relaxed in r²SCAN", "program": "dft"}, "notes": ["The remaining notes are on the crystal's structure and ground state.", "r²SCAN's large moments can open a gap in a chalcogenide or pnictide of Fe, Co or Ni that is really a metal, as FeSe is, though a real gap may also be over twice as wide.", "r²SCAN can choose the wrong magnetic order, or give one to a crystal that really has none."], "caution": "The crystal's structure or ground state is in some doubt; see the notes after the results.", "structure": {"cell": {"a": 3.422, "c": 14.234}, "sites": [["Fe", "1a", 0, 0, 0], ["Au", "2d", "1/3", "2/3", 0.245], ["Cr", "1b", 0, 0, 0.5], ["S", "2d", "1/3", "2/3", 0.0835], ["S", "2d", "1/3", "2/3", 0.4075]], "relaxed_in": "r²SCAN", "starting_structure": "a calculated one from the Open Quantum Materials Database"}, "ground_state": {"method": "r²SCAN", "program": "dft", "energy_above_hull_meV_per_atom": 35, "magnetic_order": "antiferromagnetic"}, "notes_on_the_results": {"notes": ["The anisotropy is not settled, since the spins' response to spin–orbit coupling comes out unstable. An unstable response may be the method's fault, or the calculated collinear order may be no minimum.", "The remaining notes are on the crystal's structure and ground state.", "In its magnetic order, a distortion strains the crystal by up to 0.3% and shifts atoms by up to 0.02 Å, which is averaged out in the structure that is given."]}, "run_times": {"this_calculation": ["r²SCAN single point with force-theorem magnetic anisotropy, stopped by an error, 3 runs (16 atoms, 70 k-points, spin-polarised): 55 s to 3.4 min each on 16 vCPUs, summing to 5.3 min."]}}